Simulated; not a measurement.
{"formula": "La2O2Se", "space_group": "P-3m1", "property": "orbital make-up of the electronic states", "method": {"name": "r²SCAN, with Löwdin's projections of the states", "program": "our DFT code", "known_error": "In our tests on 61 crystals, our DFT code and VASP agreed within 0.05 eV on a centre and 1 point on a share nine times in ten, but another choice of orbitals often changes a share by 10 to 60% of itself, and typically moves a centre by 0.1 eV, or by 0.3 for an early metal's d and 0.7 for a metal's p."}, "notes": ["Our DFT code projects the states on free atoms' orbitals, made orthogonal by Löwdin's method, and our own script averages over energy, so counts and shares are approximate.", "A shell's centre is the mean energy of the middle 80% of its filled states, over all its element's atoms, and its marks are the means around their 10% and 90% points. Its count includes its share of the bonds, so a formally empty shell has one too.", "What a shell has below the lowest energy that is counted, as in the 2s bands of N, O and F, is left out, so its count can be short.", "Energies are from the valence-band top, and states are counted down to −12 eV. A shell may have gaps between its marks, so its centre is a mean and needn't be a level. Weight in a distant band can pull a mark far out, and the centre too.", "The shares of the highest filled and the lowest empty state are means over any states that are degenerate with them. Those within 0.3 eV can differ, since a flatter band nearby can outweigh that state.", "The rest of the states lies in shells that aren't named, such as most elements' outer s, or in no orbital, as between the atoms. Most metals' empty p shells aren't projected on, so their neighbours' counts and shares take in part of that weight.", "The d shell of La is wide enough to take in part of the neighbours' states, so its weight in the filled states can be too high.", "The f shell of La is empty in the free atom, so its count is mixed in from other states, and its weight in the filled states depends much on the projection.", "r²SCAN puts the empty f levels of La too low, so their share of the lowest empty states can be too high.", "These states are calculated without spin–orbit coupling, which would split Se 4p.", "The remaining notes are on the crystal's structure and ground state.", "The gap in r²SCAN is typically 20 to 30% too narrow, by our tests."], "values": {"filled_shells": {"La 5d": {"electrons_per_atom": 1.3, "centre_eV": -2.58, "lower_mark_eV": -5.2, "upper_mark_eV": -1.0}, "La 4f": {"electrons_per_atom": 0.2, "centre_eV": -1.75, "lower_mark_eV": -3.0, "upper_mark_eV": -0.6}, "O 2p": {"electrons_per_atom": 4.7, "centre_eV": -2.49, "lower_mark_eV": -3.2, "upper_mark_eV": -1.3}, "Se 4p": {"electrons_per_atom": 4.7, "centre_eV": -1.14, "lower_mark_eV": -2.5, "upper_mark_eV": -0.4}}, "shares_within_0.3_eV_of_the_valence_band_top_percent": {"Se 4p": 78, "O 2p": 8, "La 5d": 7, "La 4f": 5, "the rest": 2}, "shares_within_0.3_eV_of_the_conduction_band_bottom_percent": {"La 5d": 60, "La 4f": 23, "O 2p": 7, "the rest": 10}, "shares_of_the_highest_filled_state_percent": {"Se 4p": 81, "O 2p": 8, "La 4f": 6, "La 5d": 3, "the rest": 2}, "shares_of_the_lowest_empty_state_percent": {"La 5d": 82, "La 4f": 10, "O 2p": 5, "the rest": 3}}, "structure": {"cell": {"a": 4.093, "c": 7.172}, "sites": [["La", "2d", "1/3", "2/3", 0.2885], ["O", "2d", "1/3", "2/3", 0.6236], ["Se", "1a", 0, 0, 0]], "relaxed_in": "r²SCAN", "starting_structure": "a measured one from the Crystallography Open Database"}, "ground_state": {"method": "r²SCAN", "program": "our DFT code", "energy_above_hull_meV_per_atom": 0, "magnetic_order": "none"}, "run_times": {"this_property": ["Our DFT code, r²SCAN single point with density of states (5 atoms, 196 k-points, 2,048-point k-mesh for the density of states): 13 s on 4 vCPUs (AMD EPYC)."]}}